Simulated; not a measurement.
{"formula": "AlV4S8", "space_group": "F-43m", "property": "relaxed structure and ground state", "method": {"name": "vdW-DF2", "program": "VASP 6.6.1", "in_general": "The crystal is relaxed with density functional theory in VASP, a plane-wave PAW code, using vdW-DF2, a nonlocal van der Waals functional, with spin. DFT starts from a learned potential's guess (PET-MAD or PET-OMat) where that lies near the starting structure, and from the starting structure too where the guess goes far. A few collinear magnetic orders are tried wherever a moment survives, and the relaxation keeps the starting symmetry unless such an order lowers it. All this is at 0 K, for perfectly ordered crystals, without zero-point energy, spin–orbit coupling or a Hubbard U. VASP gives the energies, forces and stresses, and our own optimiser moves the atoms and the cell, with the stress corrected for the finite cutoff.", "caveats": ["This functional's exchange is a GGA's, which makes a magnetic insulator's gap far too narrow, or closes it. In our test rev-vdW-DF2 gave NiCl₂ 1.0 eV, where HSE06 gave 4.2.", "The ground state's runs didn't search the filling of the open d or f shell, so a state of lower energy, perhaps with a gap, may have been missed."]}, "notes": ["This functional's exchange is a GGA's, which makes a magnetic insulator's gap far too narrow, or closes it. In our test rev-vdW-DF2 gave NiCl₂ 1.0 eV, where HSE06 gave 4.2."], "values": {"volume_Å3_per_atom": 19.06, "density_g_per_cm3": 3.27, "formation_energy_eV_per_atom": -1.11, "band_gap_eV": 0.0, "magnetic_order": "ferromagnetic", "net_spin_moment_μB_per_formula_unit": 5.0, "largest_atomic_spin_moment_μB": 1.11}, "structure": {"cell": {"a": 9.97}, "sites": [["Al", "4a", 0, 0, 0], ["V", "16e", 0.3936, 0.3936, 0.3936], ["S", "16e", 0.1335, 0.1335, 0.1335], ["S", "16e", 0.6271, 0.6271, 0.6271]], "relaxed_in": "vdW-DF2", "starting_structure": "a calculated one from the Materials Project", "before_relaxation": {"space_group": "F-43m", "cell": {"a": 9.713}, "sites": [["Al", "4a", 0, 0, 0], ["V", "16e", 0.3944, 0.3944, 0.3944], ["S", "16e", 0.1354, 0.1354, 0.1354], ["S", "16e", 0.6293, 0.6293, 0.6293]]}}, "notes_on_the_results": {"notes": ["Relaxed AlV₄S₈: space group F-43m, 13 atoms in the primitive cell, 19.06 Å³ per atom, 3.27 g/cm³", "Neighbours: Al has 4 S at 2.31 Å [AlS₄ tetrahedron]. V has 6 S (3 at 2.35 and 3 at 2.62 Å) and 3 V at 3.00 Å [VS₆ octahedron, uneven bonds, angles 78 to 100°]. S1 has 1 Al at 2.31 Å and 3 V at 2.62 Å. S2 has 3 V at 2.35 Å.", "Formation energy: −1.110 eV per atom, from fcc Al (space group Fm-3m), bcc V (space group Im-3m) and orthorhombic S₈ (space group Fddd).", "Magnetism: ferromagnetic, with a net moment of 5.00 μB per formula unit (μ₀M = 0.235 T). The moments within atomic spheres, whose radii are about 0.4 of each atom's shortest bond and so grow with it, are V 1.11, S2 −0.06 μB.", "This is the lowest state found from six collinear starts. On the structure relaxed from parallel spins, rougher runs with fewer k-points give the states these energies in meV per V, by the share of V–V pairs that are opposed: parallel, 0; none at 3.00 Å, 2/3 at 4.05 Å and 2/3 at 6.13 Å, +9.9; 2/3 at 3.00 Å, none at 4.05 Å and 2/3 at 6.13 Å, +54; 2/3 at 3.00 Å, 2/3 at 4.05 Å and 1/3 at 6.13 Å (0.9 μB on V), +57. With each relaxed and with the full k-points, the best other state lies 8.6 meV per V higher. The list leaves out further states, from +59 up.", "The V ions lie on a symmetry axis with their d level partly filled, and no run started from a Jahn–Teller distortion that alternates from ion to ion. So vdW-DF2 could have missed a gap that needs such a distortion, or an order of the orbitals or charges.", "Band gap (vdW-DF2): none, so it is a metal. The density of states at the Fermi level, averaged over about 0.1 eV, is 0.33 per eV per atom. Its spin polarisation is 100%, in favour of the minority spin. It is a half-metal: the majority spin has a gap of 0.84 eV, with the Fermi level 0.39 eV above the gap's lower edge."]}, "run_times": {"this_calculation": ["VASP, vdW-DF2 single point, 6 runs (13 atoms): from 54 s (5×5×5 k-mesh, light settings) to 2.9 min (5×5×5 k-mesh, spin-polarised, light settings) on 16 vCPUs, summing to 11 min.", "VASP, vdW-DF2 single point, 5 runs (26 atoms, spin-polarised): from 3.0 min (64 k-points, light settings) to 17 min (108 k-points) on 32 vCPUs, summing to 37 min.", "The learned potential PET-OMat, finite-difference Hessian to precondition DFT's relaxation, 4 runs: from 8 s (13 atoms) to 9 s (26 atoms) on 4 vCPUs (Intel Xeon), summing to 34 s.", "VASP, vdW-DF2 relaxation, 3 runs (13 atoms, 5×5×5 k-mesh, 4 steps): from 4.0 min to 7.0 min (spin-polarised) on 16 vCPUs (AMD EPYC), summing to 16 min.", "VASP, vdW-DF2 relaxation (26 atoms, 36 k-points, spin-polarised, 4 steps): 11 min on 32 vCPUs (Intel Xeon).", "VASP, vdW-DF2 single point with band energies (13 atoms, 6×6×6 k-mesh, bands at 59 k-points, spin-polarised): 6.5 min on 16 vCPUs (Intel Xeon).", "Together these used 34 vCPU-hours."]}}